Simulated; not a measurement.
{"formula": "Ba2B6O9(OH)4", "space_group": "P2_1", "property": "the gap in a hybrid whose share of exact exchange follows the crystal's screening", "method": {"name": "a dielectric-dependent hybrid, starting from the crystal as relaxed in r²SCAN", "program": "dft", "run_in": "DD-r²SCANH with spin–orbit coupling", "in_general": "DD-r²SCANH is r²SCAN with a share 1/ε∞ of exact exchange at every range. Elements beyond Ni bring spin–orbit coupling, except beside some lanthanides. Zero-point motion, narrowing wide gaps by up to 1 eV, is omitted. Allowing for both, over 39 solids (Riemelmoser et al., 2026, Nat. Commun. 17, 8323) its mean error was 0.1 eV for gaps under 4.5 eV and 0.4 above. HSE06 rivals it only below 2 eV. The DFT code gives the permittivity and the levels, and our own scripts find the band edges among them.", "caveats": ["This hybrid has no fitted number, but its authors chose r²SCAN as its base by agreement with measured band gaps, and this crystal may have been among those compared."]}, "notes": ["The DFT code calculated the crystal as relaxed in r²SCAN, with no atom moved, in the dielectric-dependent hybrid DD-r²SCANH, which here is r²SCAN with 36.4% exact exchange at every range."], "structure": {"cell": {"a": 6.837, "b": 8.721, "c": 8.474, "beta": 100.68}, "sites": [["Ba", "2a", 0.1952, 0, 0.2822], ["Ba", "2a", 0.2458, 0.1397, 0.7638], ["H", "2a", 0.184, 0.8017, 0.6051], ["H", "2a", 0.3228, 0.5477, 0.7381], ["H", "2a", 0.3789, 0.8387, 0.0062], ["H", "2a", 0.4416, 0.2692, 0.2095], ["B", "2a", 0.0721, 0.3544, 0.0574], ["B", "2a", 0.0955, 0.3638, 0.3667], ["B", "2a", 0.1403, 0.6344, 0.0527], ["B", "2a", 0.355, 0.5699, 0.4089], ["B", "2a", 0.367, 0.463, 0.9636], ["B", "2a", 0.4577, 0.2935, 0.4526], ["O", "2a", 0.0083, 0.5158, 0.0344], ["O", "2a", 0.0375, 0.2944, 0.2075], ["O", "2a", 0.063, 0.7747, 0.0794], ["O", "2a", 0.0823, 0.8736, 0.5573], ["O", "2a", 0.162, 0.5273, 0.3614], ["O", "2a", 0.2507, 0.2705, 0.4657], ["O", "2a", 0.2669, 0.465, 0.7924], ["O", "2a", 0.2802, 0.337, 0.039], ["O", "2a", 0.3351, 0.6137, 0.0411], ["O", "2a", 0.4087, 0.7232, 0.4078], ["O", "2a", 0.4171, 0.9459, 0.0173], ["O", "2a", 0.4879, 0.721, 0.6908], ["O", "2a", 0.4973, 0.962, 0.5481]], "relaxed_in": "r²SCAN", "starting_structure": "a measured one from the Crystallography Open Database"}, "values": {"band_gap_by_DD-r²SCANH_in_eV": 9.37, "excess_of_the_least_direct_gap_over_the_band_gap_by_DD-r²SCANH_in_eV": 0, "electronic_permittivity_by_r²SCAN": 2.74}, "notes_on_the_results": {"notes": ["That share is the inverse of the electronic permittivity, which by perturbation theory in r²SCAN is 2.74, the mean of the principal values 2.66, 2.76 and 2.81.", "Band gap in DD-r²SCANH, with spin–orbit coupling: 9.37 eV, direct, at Γ. Without the coupling the band gap is the same."]}, "run_times": {"this_calculation": ["r²SCAN DFPT permittivity and Born charges with their ground state (50 atoms, 24 k-points, further k-points of its own for the field's response): 82 s on 16 vCPUs (Intel Xeon).", "r²SCAN-based global hybrid single point with band energies (50 atoms, 12 k-points, bands at 7 k-points): 3.4 min on 16 vCPUs (AMD EPYC).", "r²SCAN+SOC single point with band energies (50 atoms, 12 k-points, with a search for the band edges over many further k-points): 38 s on 16 vCPUs (AMD EPYC).", "r²SCAN-based global hybrid+SOC single point (50 atoms, 12 k-points): 9.4 min on 32 vCPUs (AMD EPYC).", "Together these used 6.5 vCPU-hours."]}}